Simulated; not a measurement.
{"formula": "RbK2TiBr6", "space_group": "P1", "property": "relaxed structure and formation energy", "method": {"name": "r²SCAN+U+rVV10 (U = 1.4 eV on Ti)", "program": "dft", "known_error": "On oxides and halides with a U in our tests, it missed measured formation enthalpies by 0.03 eV per atom and volumes by 2% on average. Its competing phases and elements may have used any of our builds. Put on one zero, their energies agreed within 0.13 meV per atom in nine of ten, but about one magnetic run in fifty ended in another state."}, "notes": ["A learned potential took the relaxation's first steps, and DFT finished it. No distortion of lower symmetry was looked for, except any that an order of spins or orbitals brings, so the crystal may be unstable against one.", "The hull is built from a list of measured and predicted phases of these elements, in the same method. Most of those were relaxed by a learned potential and then loosely by DFT, which in a few left the potential's cell as it was.", "The energies of the metals with a U, and of O₂, F₂ and Cl₂, each have a shift that is fitted to measured formation enthalpies.", "A label such as K1 counts that element's sites, in the structure's order.", "The formation energy is relative to bcc Rb, bcc K, Ti's fitted energy and solid Br₂.", "Our list of phases has no other structure of this formula, so none was compared.", "In our tests on five chlorides and bromides, the gap in r²SCAN with a U was up to 1.5 eV too narrow.", "r²SCAN+U+rVV10 can choose the wrong magnetic order, or give one to a crystal that really has none.", "A U can give moments to a compound with one d electron that really has none, as it does the metal SrVO₃, and VO₂, whose ions really pair.", "With a U, an order of the d orbitals can distort a crystal far more than it really does."], "caution": "Some of these results are doubtful; see the notes after them.", "values": {"formation_energy_eV_per_atom": -1.737, "energy_above_hull_meV_per_atom": 50, "band_gap_eV": 1.78, "gap_is_direct": false, "least_direct_gap_eV": 1.81, "density_g_per_cm3": 3.21, "volume_Å3_per_atom": 35.78, "magnetic_order": "ferromagnetic", "kind_of_order_is_decided_in_this_method": false, "net_moment_μB_per_formula_unit": 1.0, "dimensions_of_bonding": 3, "is_polar": true, "nearest_neighbours_Å": {"Ti–Br": 2.6, "K–Br": 3.2, "Rb–Br": 3.25}, "neighbours": {"Rb": "6 Br (3 at 3.25, 2 at 3.36 and 1 at 3.37 Å) [RbBr₆ octahedron, angles 85 to 99°]", "K1 and K2": "6 Br at 3.20 to 3.46 Å", "Ti": "6 Br at 2.60 to 2.63 Å [TiBr₆ octahedron]", "Br1, Br2, Br3, Br4, Br5 and Br6": "1 Ti at 2.60 to 2.63 Å, 2 K at 3.20 to 3.46 Å and 1 Rb at 3.25 to 3.37 Å"}, "lowest_mixture_of_other_formulas": [{"formula": "Rb3Ti2Br9", "space_group": "Cmc2_1", "share_of_atoms": 0.467, "formation_energy_eV_per_atom": -1.718, "structure_is_by_analogy": true}, {"formula": "KBr", "space_group": "Fm-3m", "share_of_atoms": 0.3, "formation_energy_eV_per_atom": -1.979, "structure_is_from": "the Materials Project"}, {"formula": "K3Ti2Br9", "space_group": "P2_1", "share_of_atoms": 0.233, "formation_energy_eV_per_atom": -1.679, "structure_is_by_analogy": true}], "energy_above_that_mixture_meV_per_atom": 50}, "structure": {"cell": {"a": 7.911, "b": 7.916, "c": 7.995, "alpha": 90.14, "beta": 119.59, "gamma": 119.63}, "sites": [["Rb", "1a", 0, 0, 0], ["K", "1a", 0.5568, 0.2786, 0.8358], ["K", "1a", 0.5829, 0.7932, 0.3746], ["Ti", "1a", 0.9847, 0.4922, 0.4753], ["Br", "1a", 0.0782, 0.3932, 0.2373], ["Br", "1a", 0.0914, 0.2768, 0.6979], ["Br", "1a", 0.4239, 0.8185, 0.6959], ["Br", "1a", 0.5513, 0.1622, 0.2373], ["Br", "1a", 0.8484, 0.6875, 0.2383], ["Br", "1a", 0.8817, 0.6054, 0.6979]], "relaxed_in": "r²SCAN+U+rVV10 (U = 1.4 eV on Ti)", "before_relaxation": {"source": "a calculated one from the Alexandria database", "space_group": "R3", "cell": {"a": 8.018, "c": 20.58}, "sites": [["Rb", "3a", 0, 0, 0], ["K", "3a", 0, 0, 0.2066], ["K", "3a", 0, 0, 0.7169], ["Ti", "3a", 0, 0, 0.5086], ["Br", "9b", 0.0231, 0.7508, 0.585], ["Br", "9b", 0.083, 0.3792, 0.1044]]}}, "notes_on_the_results": {"notes": ["The crystal's structure is within 0.1 Å of space group R3.", "The crystal's relaxation began in space group R3 with 10 atoms in the primitive cell, and didn't keep that symmetry.", "The magnetic order is undecided, since the lowest states are too close to rank with confidence. The spins lie 7.9 Å or more apart and hardly couple, so they would be paramagnetic at all but the lowest temperatures.", "Occupations of the d shells' natural orbitals, out of 1 for each spin, with U = 1.4 eV on Ti: Ti, majority 0.99, 0.28, 0.25, 0.10 × 2 and minority 0.24, 0.23, 0.08 × 2, 0.06.", "The electrons with a U may settle in several states, and this is the lowest that a search found in this cell. The orbitals with a U have less symmetry than the starting structure, and the atoms were free to follow.", "The band gap is indirect, from a point near k = (0.37, −0.32, 0.22) to Γ. Both edges of the gap belong to the majority spin. The least direct gap within one spin lies at the zone-boundary point k = (0.5, −0.5, 0). Here k is in the reciprocal axes of the conventional cell."]}, "run_times": {"relaxation_and_ground_state": ["The learned potential PET-MAD, first guess at the structure, which DFT may not use (10 atoms): 14 s on 4 vCPUs (AMD EPYC).", "r²SCAN+U+rVV10 single point, 10 runs (10 atoms): from 20 s (3×3×3 k-mesh, light settings) to 80 s (3×3×3 k-mesh, spin-polarised) on 4 vCPUs (Intel Xeon), summing to 6.4 min.", "r²SCAN+U+rVV10 single point, 7 runs (20 atoms, 12 k-points, spin-polarised, light settings): 12 to 30 s each on 16 vCPUs (Intel Xeon), summing to 2.3 min.", "r²SCAN+U+rVV10 search for the lowest filling of the orbitals, 3 runs (10 atoms, spin-polarised, light settings): from 44 s (12 k-points) to 7.0 min (2×2×2 k-mesh) on 4 vCPUs (Intel Xeon), summing to 13 min.", "r²SCAN+U+rVV10 relaxation, 6 runs (spin-polarised): from 15 s (10 atoms, 3×3×3 k-mesh, 2 steps) to 1.8 min (20 atoms, 72 k-points, 2 steps) on 16 vCPUs (Intel Xeon), summing to 5.6 min.", "r²SCAN+U+rVV10 single point with band energies, 2 runs (10 atoms, 144 k-points, spin-polarised): 72 s (bands at 62 k-points) and 75 s (bands at 126 k-points) on 16 vCPUs (Intel Xeon).", "Together these used 4.1 vCPU-hours."]}}